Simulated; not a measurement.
{"series": "Responses to fields and strains: AlN with 4 X on cation sites and 4 Hf on cation sites, in a cell of 48 formula units, as a film at -2% strain", "what_changes": "the element X", "about": "These values are gathered from the members' own records, and the series may have further members that aren't given here. A pair of members is compared in the methods that have both. The methods disagree on it if two put it in opposite orders, each by more than any stated margin, and it's otherwise too close to tell if one is within that margin. Signs are counted likewise. A percentage is null where the mean size is within the margin. Agreement between methods doesn't show that they're right.", "quantities": [{"quantity": "the wurtzite phase's static permittivity along c", "methods_and_checks": ["DFT, for one domain at 0 K, from structures that the learned potential PET-MAD proposed. Each functional has its own relaxations. Against measurements, the static permittivity of stress-free cells in r²SCAN+rVV10 had errors of −35 to +15% (9 values) in AlN and its alloys."], "members": [{"member": "Mg", "r²SCAN+rVV10": 10.19, "r²SCAN": 10.23, "PBEsol": 10.92, "LDA": 10.65}, {"member": "Ca", "r²SCAN+rVV10": 10.45, "r²SCAN": 10.5, "PBEsol": 11.17, "LDA": 10.91}, {"member": "Zn", "r²SCAN+rVV10": 10.76, "r²SCAN": 10.83, "PBEsol": 11.52, "LDA": 11.2}], "agreement": {"margin": 0.05, "all methods": {"on_each_member's_sign": {"agree": 3, "disagree": 0}, "on_each_pair's_order": {"agree": 3, "disagree": 0}}, "r²SCAN against r²SCAN+rVV10": {"on_each_member's_sign": {"agree": 3, "disagree": 0}, "on_each_pair's_order": {"agree": 3, "disagree": 0}, "mean_difference": 0.0533, "mean_absolute_difference_as_percent_of_the_mean_size": 0.5, "mean_absolute_difference_in_changes_between_members_as_percent_of_their_mean_size": 5.3}, "PBEsol against r²SCAN+rVV10": {"on_each_member's_sign": {"agree": 3, "disagree": 0}, "on_each_pair's_order": {"agree": 3, "disagree": 0}, "mean_difference": 0.737, "mean_absolute_difference_as_percent_of_the_mean_size": 7.0, "mean_absolute_difference_in_changes_between_members_as_percent_of_their_mean_size": 7.0}, "LDA against r²SCAN+rVV10": {"on_each_member's_sign": {"agree": 3, "disagree": 0}, "on_each_pair's_order": {"agree": 3, "disagree": 0}, "mean_difference": 0.453, "mean_absolute_difference_as_percent_of_the_mean_size": 4.3, "mean_absolute_difference_in_changes_between_members_as_percent_of_their_mean_size": 3.5}}}, {"quantity": "the wurtzite phase's e33, in C/m²", "methods_and_checks": ["DFT, for one domain at 0 K, from structures that the learned potential PET-MAD proposed. Each functional has its own relaxations. Against measurements, the constants e of stress-free cells in r²SCAN+rVV10 had errors of −13 to +24% (14 values) in AlN and its alloys."], "members": [{"member": "Mg", "r²SCAN+rVV10": 1.48, "r²SCAN": 1.43, "PBEsol": 1.54, "LDA": 1.62}, {"member": "Ca", "r²SCAN+rVV10": 1.27, "r²SCAN": 1.22, "PBEsol": 1.34, "LDA": 1.41}, {"member": "Zn", "r²SCAN+rVV10": 1.4, "r²SCAN": 1.35, "PBEsol": 1.48, "LDA": 1.55}], "agreement": {"margin": 0.015, "all methods": {"on_each_member's_sign": {"agree": 3, "disagree": 0}, "on_each_pair's_order": {"agree": 3, "disagree": 0}}, "r²SCAN against r²SCAN+rVV10": {"on_each_member's_sign": {"agree": 3, "disagree": 0}, "on_each_pair's_order": {"agree": 3, "disagree": 0}, "mean_difference": -0.05, "mean_absolute_difference_as_percent_of_the_mean_size": 3.6, "mean_absolute_difference_in_changes_between_members_as_percent_of_their_mean_size": 0.0}, "PBEsol against r²SCAN+rVV10": {"on_each_member's_sign": {"agree": 3, "disagree": 0}, "on_each_pair's_order": {"agree": 3, "disagree": 0}, "mean_difference": 0.07, "mean_absolute_difference_as_percent_of_the_mean_size": 5.1, "mean_absolute_difference_in_changes_between_members_as_percent_of_their_mean_size": 9.5}, "LDA against r²SCAN+rVV10": {"on_each_member's_sign": {"agree": 3, "disagree": 0}, "on_each_pair's_order": {"agree": 3, "disagree": 0}, "mean_difference": 0.143, "mean_absolute_difference_as_percent_of_the_mean_size": 10.4, "mean_absolute_difference_in_changes_between_members_as_percent_of_their_mean_size": 4.8}}}, {"quantity": "the wurtzite phase's d33 with its plane clamped, in pm/V", "methods_and_checks": ["DFT, for one domain at 0 K, from structures that the learned potential PET-MAD proposed. Each functional has its own relaxations. Against measurements, the constants d of stress-free cells in r²SCAN+rVV10 had errors of −22 to +28% (9 values) in AlN and its alloys."], "members": [{"member": "Mg", "r²SCAN+rVV10": 4.11, "r²SCAN": 3.98, "PBEsol": 4.65, "LDA": 4.65}, {"member": "Ca", "r²SCAN+rVV10": 3.74, "r²SCAN": 3.61, "PBEsol": 4.26, "LDA": 4.29}, {"member": "Zn", "r²SCAN+rVV10": 3.72, "r²SCAN": 3.6, "PBEsol": 4.25, "LDA": 4.25}], "agreement": {"margin": 0.05, "all methods": {"on_each_member's_sign": {"agree": 3, "disagree": 0}, "on_each_pair's_order": {"agree": 2, "disagree": 0, "too_close_to_tell": 1}}, "r²SCAN against r²SCAN+rVV10": {"on_each_member's_sign": {"agree": 3, "disagree": 0}, "on_each_pair's_order": {"agree": 2, "disagree": 0, "too_close_to_tell": 1}, "mean_difference": -0.127, "mean_absolute_difference_as_percent_of_the_mean_size": 3.3, "mean_absolute_difference_in_changes_between_members_as_percent_of_their_mean_size": 2.6}, "PBEsol against r²SCAN+rVV10": {"on_each_member's_sign": {"agree": 3, "disagree": 0}, "on_each_pair's_order": {"agree": 2, "disagree": 0, "too_close_to_tell": 1}, "mean_difference": 0.53, "mean_absolute_difference_as_percent_of_the_mean_size": 13.7, "mean_absolute_difference_in_changes_between_members_as_percent_of_their_mean_size": 5.1}, "LDA against r²SCAN+rVV10": {"on_each_member's_sign": {"agree": 3, "disagree": 0}, "on_each_pair's_order": {"agree": 2, "disagree": 0, "too_close_to_tell": 1}, "mean_difference": 0.54, "mean_absolute_difference_as_percent_of_the_mean_size": 14.0, "mean_absolute_difference_in_changes_between_members_as_percent_of_their_mean_size": 5.1}}}, {"quantity": "the wurtzite phase's thickness coupling kt², in %", "methods_and_checks": ["DFT, for one domain at 0 K, from structures that the learned potential PET-MAD proposed. Each functional has its own relaxations. Against measurements, the coupling of stress-free cells in r²SCAN+rVV10 had errors of −4 to +94% (7 values) in AlN and its alloys."], "members": [{"member": "Mg", "r²SCAN+rVV10": 6.3, "r²SCAN": 5.9, "PBEsol": 6.9, "LDA": 7.4}, {"member": "Ca", "r²SCAN+rVV10": 4.9, "r²SCAN": 4.5, "PBEsol": 5.4, "LDA": 5.9}, {"member": "Zn", "r²SCAN+rVV10": 5.2, "r²SCAN": 4.8, "PBEsol": 5.8, "LDA": 6.2}], "agreement": {"margin": 0.15, "all methods": {"on_each_member's_sign": {"agree": 3, "disagree": 0}, "on_each_pair's_order": {"agree": 3, "disagree": 0}}, "r²SCAN against r²SCAN+rVV10": {"on_each_member's_sign": {"agree": 3, "disagree": 0}, "on_each_pair's_order": {"agree": 3, "disagree": 0}, "mean_difference": -0.4, "mean_absolute_difference_as_percent_of_the_mean_size": 7.3, "mean_absolute_difference_in_changes_between_members_as_percent_of_their_mean_size": 0.0}, "PBEsol against r²SCAN+rVV10": {"on_each_member's_sign": {"agree": 3, "disagree": 0}, "on_each_pair's_order": {"agree": 3, "disagree": 0}, "mean_difference": 0.567, "mean_absolute_difference_as_percent_of_the_mean_size": 10.4, "mean_absolute_difference_in_changes_between_members_as_percent_of_their_mean_size": 7.1}, "LDA against r²SCAN+rVV10": {"on_each_member's_sign": {"agree": 3, "disagree": 0}, "on_each_pair's_order": {"agree": 3, "disagree": 0}, "mean_difference": 1.03, "mean_absolute_difference_as_percent_of_the_mean_size": 18.9, "mean_absolute_difference_in_changes_between_members_as_percent_of_their_mean_size": 7.1}}}, {"quantity": "the wurtzite phase's C33, in GPa", "methods_and_checks": ["DFT, for one domain at 0 K, from structures that the learned potential PET-MAD proposed. Each functional has its own relaxations. Against measurements, the stiffness of stress-free cells in r²SCAN+rVV10 had errors of −16 to +14% (19 values) in AlN and its alloys."], "members": [{"member": "Mg", "r²SCAN+rVV10": 360.0, "r²SCAN": 359.0, "PBEsol": 332.0, "LDA": 348.0}, {"member": "Ca", "r²SCAN+rVV10": 339.0, "r²SCAN": 338.0, "PBEsol": 314.0, "LDA": 328.0}, {"member": "Zn", "r²SCAN+rVV10": 376.0, "r²SCAN": 374.0, "PBEsol": 348.0, "LDA": 366.0}], "agreement": {"margin": 1.5, "all methods": {"on_each_member's_sign": {"agree": 3, "disagree": 0}, "on_each_pair's_order": {"agree": 3, "disagree": 0}}, "r²SCAN against r²SCAN+rVV10": {"on_each_member's_sign": {"agree": 3, "disagree": 0}, "on_each_pair's_order": {"agree": 3, "disagree": 0}, "mean_difference": -1.33, "mean_absolute_difference_as_percent_of_the_mean_size": 0.4, "mean_absolute_difference_in_changes_between_members_as_percent_of_their_mean_size": 2.7}, "PBEsol against r²SCAN+rVV10": {"on_each_member's_sign": {"agree": 3, "disagree": 0}, "on_each_pair's_order": {"agree": 3, "disagree": 0}, "mean_difference": -27.0, "mean_absolute_difference_as_percent_of_the_mean_size": 7.5, "mean_absolute_difference_in_changes_between_members_as_percent_of_their_mean_size": 8.1}, "LDA against r²SCAN+rVV10": {"on_each_member's_sign": {"agree": 3, "disagree": 0}, "on_each_pair's_order": {"agree": 3, "disagree": 0}, "mean_difference": -11.0, "mean_absolute_difference_as_percent_of_the_mean_size": 3.1, "mean_absolute_difference_in_changes_between_members_as_percent_of_their_mean_size": 5.4}}}]}